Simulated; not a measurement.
{"formula": "Sr2IrSnN", "space_group": "P4/mmm", "property": "Mössbauer parameters", "of": {"nucleus": "119Sn"}, "method": {"name": "r²SCAN", "program": "dft", "known_error": "In our tests its isomer shifts missed 27 measured ones by 0.12 mm/s on average, and its splittings were typically a quarter off, and too large for tin(II)."}, "notes": ["The parameters are for atoms at rest. Velocities are for the γ ray of 23.87 keV. The splitting has the sign of eQVzz, for the excited level's tabulated quadrupole moment Q of −132 mb (Stone, IAEA, INDC(NDS)-0833, 2021).", "The isomer shift is against CaSnO₃ or SnO₂, from the density at the nucleus by a straight line that is fitted to the measured shifts of 27 sites. How well it ranks similar crystals hasn't been tested.", "Spin–orbit coupling is left out, which can move the gradients at and beside Ir and Sn. In our tests it moved some heavy elements' by next to nothing, and Bi's in Bi₂Se₃ by over half."], "structure": {"cell": {"a": 5.658, "c": 3.742}, "sites": [["Sr", "2e", 0, 0.5, 0.5], ["Ir", "1a", 0, 0, 0], ["Sn", "1c", 0.5, 0.5, 0], ["N", "1b", 0, 0, 0.5]], "relaxed_in": "r²SCAN", "starting_structure": "a calculated one from the Alexandria database"}, "values": {"sites": {"Sn": {"isomer_shift_mm_per_s": 2.31, "quadrupole_splitting_mm_per_s": -0.99, "Vzz_1e21_V_per_m2": 12.0, "asymmetry": 0, "Vzz_axis": "along c (towards a neighbouring Sn)"}}}, "ground_state": {"method": "r²SCAN", "program": "dft", "energy_above_hull_meV_per_atom": 128, "magnetic_order": "none"}, "notes_on_the_results": {"notes": ["By Löwdin's projections, Sn's valence shell holds 1.38 s and 2.82 p electrons, of which the p orbital along the axis of Vzz holds 0.83 electrons, and the two across it 1.00 each on average. These counts move charge from anions to cations, so they compare only between sites with like neighbours, and to about 0.03 electron. In our tests an imbalance of under 0.2 electron followed the gradient poorly. In a few test crystals an s electron was worth about +3.6 mm/s of shift, and a p electron −0.4."]}, "run_times": {"this_property": ["r²SCAN single point with electric field gradients, 2 runs (5 atoms): 15 s (1,536 k-points) and 24 s (3,200 k-points) on 4 vCPUs (AMD EPYC).", "r²SCAN single point (5 atoms, 720 k-points): 12 s on 4 vCPUs (AMD EPYC).", "Together these used 3.4 vCPU-minutes."]}}